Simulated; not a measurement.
{"formula": "Sr5CaO6", "space_group": "C2/m", "property": "surface energy and band edges", "of": {"face": "(1 0 -1)", "termination": "Sr5CaO6, with Sr5CaO6 at 2.55 Å beneath it as cut"}, "method": {"name": "r²SCAN on a slab, with HSE06 for the band edges that are marked so", "program": "dft", "known_error": "In our tests on ten faces, ionisation energies were on average 0.4 eV off in HSE06 and 0.8 in r²SCAN, and up to 1.1 and 1.7 too low (MgO), and seven faces' affinities 0.3 and 0.4 eV off on average, and up to 0.9 and 1.2; the surface energy is untested."}, "notes": ["The band edges are the crystal's own, and leave out the face's states in the gap.", "The cut breaks 12.8 Sr–O (2.54 to 2.62 Å) and 2.6 Ca–O (2.48 Å) bonds per nm², for the two new faces together.", "The slab is bare and stoichiometric. A learned potential (PET-OMat) chose its cut and starting positions, from which r²SCAN relaxed it, with its middle held. A reconstruction may have been missed.", "The remaining notes are on the crystal's structure and ground state.", "The gap in r²SCAN is typically 20 to 30% too narrow, by our tests."], "caution": "Some of these results are doubtful; see the notes after them.", "values": {"surface_energy_J_per_m2": 0.63, "ionisation_energy_eV": 4.02, "electron_affinity_eV": 0.19, "ionisation_energy_hse06_eV": 4.63, "electron_affinity_hse06_eV": -0.21, "gap_at_face_eV": 3.03, "filled_surface_states_above_valence_top_eV": 0.23, "empty_surface_states_below_conduction_bottom_eV": 0.57, "tensile_surface_stress_averaged_over_directions_N_per_m": 1.8, "outer_atoms_move_out_from_slab_middle_A": {"O": -0.08, "Ca": -0.15, "Sr": 0.0}}, "structure": {"cell": {"a": 6.251, "b": 10.829, "c": 6.247, "beta": 109.48}, "sites": [["Sr", "2a", 0, 0, 0], ["Sr", "4g", 0, 0.3349, 0], ["Sr", "4h", 0, 0.1669, 0.5], ["Ca", "2d", 0, 0.5, 0.5], ["O", "4i", 0.2581, 0, 0.744], ["O", "8j", 0.2436, 0.3383, 0.7456]], "relaxed_in": "r²SCAN", "starting_structure": "a calculated one from the Alexandria database", "slab": {"atoms": 84, "thickness_A": 17.9, "surface_cell": {"a": 7.21, "b": 10.83, "gamma": 90.0}}}, "ground_state": {"method": "r²SCAN", "program": "dft", "energy_above_hull_meV_per_atom": 17, "magnetic_order": "none"}, "notes_on_the_results": {"notes": ["The lowest of the face's empty states lies only 0.76 eV under the vacuum level, and so may reach well outside the face."]}, "run_times": {"this_property": ["The learned potential PET-OMat, first guess at the structure, which DFT may not use (12 atoms): 9 s on 4 vCPUs (AMD EPYC).", "The learned potential PET-OMat, screening and relaxations of candidate slabs, 3 runs (at most 128 atoms): from 30 s (1 face) to 7.1 min (17 faces) on 16 vCPUs (AMD EPYC), summing to 8.2 min.", "r²SCAN relaxation in a fixed cell, 6 runs (cell with vacuum): from 16 s (36 atoms, 6 k-points, 4 steps) to 47 s (84 atoms, 4 k-points, 4 steps) on 16 vCPUs (AMD EPYC), summing to 3.1 min.", "r²SCAN single point, 8 runs (cell with vacuum): from 19 s (60 atoms, 4 k-points) to 38 s (84 atoms, 6 k-points) on 16 vCPUs (AMD EPYC), summing to 3.6 min.", "r²SCAN single point, 4 runs: from 11 s (12 atoms, 60 k-points) to 30 s (36 atoms, 4 k-points, cell with vacuum) on 4 vCPUs (AMD EPYC), summing to 70 s.", "r²SCAN single point with band energies, 3 runs (cell with vacuum): from 67 s (60 atoms, 12 k-points, bands at 17 k-points) to 85 s (84 atoms, 6 k-points, bands at 17 k-points) on 16 vCPUs (AMD EPYC), summing to 3.9 min.", "r²SCAN single point with band energies, 2 runs (12 atoms, bands at 1 k-point): 6 s (3×3×3 k-mesh) and 9 s (36 k-points) on 4 vCPUs (AMD EPYC).", "HSE06 single point with band energies (12 atoms, 3×3×3 k-mesh, bands at 3 k-points): 14 s on 16 vCPUs (AMD EPYC).", "HSE06 single point, 3 runs (4 k-points, cell with vacuum): from 9.6 min (36 atoms) to 80 min (60 atoms) on 16 vCPUs (AMD EPYC), summing to 2.4 h.", "Together these used 43 vCPU-hours.", "These runs were for 3 cuts of its faces together."]}}